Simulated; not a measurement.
{"formula": "AlTaO4", "space_group": "I4_1md", "property": "point defect", "of": {"defect": "Ta on Al's site"}, "method": {"name": "DD-RSH-CAM supercell at one k-point, with the atoms held where r²SCAN left them after a search in PBEsol, and corrected for its size", "program": "VASP 6.6.1, with our DFT code for the band gap and the permittivities, and pydefect 0.10.1 for the correction"}, "notes": ["Charges from +2 to −2 were calculated, in a supercell of 96 atoms whose images lie 10.9 Å apart. There, at one mean-value k-point, away from Γ, VASP relaxed 18 defect structures with PBEsol, and then, with r²SCAN, the best at each charge that the defect held. A relaxation stops, often at its first step in the second functional, once it is predicted to gain under 4 meV more in the first or 8 meV in the second, and that gain is counted. One that runs out of steps may have up to 50 meV left. The size correction (after Kumagai and Oba) uses a static permittivity of 18 to 35 by axis.", "VASP then ran DD-RSH-CAM on five of the defect's structures and on the perfect cell, with the atoms held. Those are the states that were stable in r²SCAN or might become so, with any other spin that lay lowest in PBEsol but that neither of the two could hold, and the hybrid hasn't tested any other charge. The valence-band top is the perfect cell's highest level, moved by r²SCAN's step from its k-point to the true top, and the gap of 5.6 eV is DD-RSH-CAM's by our DFT code. These values leave out spin–orbit coupling, which narrows the ground state's gap by 0.03 eV. DD-RSH-CAM's share of exact exchange falls from 100% at short range to 23% at long range, which is the inverse of the crystal's electronic permittivity, and is half way between at 0.3 Å. Where a band edge is made of d levels whose shell isn't full, DD-RSH-CAM's gap can be far too wide: by 1 to 3 eV in the monoxides from MnO to NiO (Liu et al., 2020, J. Phys.: Condens. Matter 32, 015502). In our tests it is 0.7 eV too wide in TiO₂, whose shell is empty, and in LiCoO₂, whose cobalt has no moment, it is 6.5 eV where HSE06 gives 4.2.", "Where Ta has a partly filled d or f shell, its levels are less sure, since its structures and spins come from semilocal functionals, and a hybrid too can misplace such a shell.", "Only the nearest neighbours are listed, so longer bonds may be left out.", "The remaining notes are on the crystal's structure and ground state.", "In a wide-gap oxide of Ti, V, Nb, Ta, Mo or W, the gap in r²SCAN is typically 0 to 15% below the measured edge of absorption, by our tests."], "caution": "Some of these results are doubtful; see the notes after them.", "values": {"host_band_gap_eV": 5.56, "stable_charges": [2, 1, 0, -1, -2], "transition_levels": [{"charges": "+2/+1", "above_valence_band_eV": 4.1, "below_conduction_band_eV": 1.46}, {"charges": "+1/0", "above_valence_band_eV": 4.29, "below_conduction_band_eV": 1.27}, {"charges": "0/-1", "above_valence_band_eV": 4.71, "below_conduction_band_eV": 0.85}, {"charges": "-1/-2", "above_valence_band_eV": 4.9, "below_conduction_band_eV": 0.66}]}, "structure": {"cell": {"a": 6.468, "c": 5.914}, "sites": [["Al", "4a", 0, 0, 0], ["Ta", "4a", 0, 0, 0.4895], ["O", "8b", 0, 0.1941, 0.7623], ["O", "8b", 0, 0.1997, 0.2486]], "relaxed_in": "r²SCAN", "starting_structure": "a calculated one from the Alexandria database"}, "ground_state": {"method": "r²SCAN", "program": "our DFT code", "energy_above_hull_meV_per_atom": 42, "magnetic_order": "none"}, "notes_on_the_results": {"notes": ["As the Fermi level rises through the gap, the defect's charge goes from +2 to +1, then 0, then −1, then −2. (+2/+1) lies 4.10 eV above the valence-band top and 1.46 eV below the conduction-band bottom. (+1/0) lies 4.29 eV above the valence-band top and 1.27 eV below the conduction-band bottom. (0/−1) lies 4.71 eV above the valence-band top and 0.85 eV below the conduction-band bottom. (−1/−2) lies 4.90 eV above the valence-band top and 0.66 eV below the conduction-band bottom.", "Counting from the valence-band top, the study from r²SCAN's energies, in HSE06's gap of 4.3 eV, has (+2/+1) at 3.35 eV; (+1/0) at 3.55 eV; (0/−1) at 3.88 eV; (−1/−2) at 4.04 eV. That puts (+2/+1) 0.92 eV, (+1/0) 0.73 eV, (0/−1) 0.40 eV and (−1/−2) 0.24 eV below HSE06's conduction-band bottom.", "At a charge of +2, it has 6 O at 1.95 to 1.99 Å, where Al had 6 O at 1.88 to 1.96 Å. At a charge of +1, with one unpaired electron and 90% of the atoms' spin on two Ta, it has 6 O at 1.98 to 2.02 Å, where Al had 6 O at 1.88 to 1.96 Å. At a charge of 0, it has 6 O at 2.00 to 2.11 Å, where Al had 6 O at 1.88 to 1.96 Å. At a charge of −1, with one unpaired electron and 83% of the atoms' spin on three Ta, it has 6 O at 1.96 to 2.13 Å, where Al had 6 O at 1.88 to 1.96 Å. At a charge of −2, it has 6 O at 1.98 to 2.17 Å, where Al had 6 O at 1.88 to 1.96 Å, and lies 0.3 Å off the site.", "At a charge of 0, DD-RSH-CAM leaves a force of 0.8 eV/Å, net of any in the perfect cell, on an atom, so that state might gain up to some tenths of an eV by relaxing.", "The charges +1 and −1 are stable by 0.10 eV at most, which is within this method's error, so they may not all be stable. In the study in r²SCAN, the last electron at a charge of −1 and −2 is bound hardly more deeply, if at all, than one that traps itself in the perfect crystal, which gains 0.26 eV with its self-interaction avoided. So it may belong or pass to the host, and those charges may not be stable.", "The remaining notes are on the crystal's structure and ground state.", "The crystal lies 42 meV per atom above another structure of this formula, a measured one (COD 9004254) in space group Pbcn."], "on_the_method": {"known_error": "This sort of defect wasn't checked systematically, but donors' levels deeper than 0.1 eV were 0.4 eV from measured ones on average, and anion vacancies' 0.2 eV."}}, "run_times": {"this_property": ["Our DFT code, r²SCAN DFPT permittivity and Born charges with their ground state (12 atoms, 72 k-points, further k-points of its own for the field's response): 44 s on 4 vCPUs (Intel Xeon).", "Our DFT code, RPA@r²SCAN dielectric matrix at one q-point with its ground state (12 atoms, 4 k-points, 1,110 empty bands, 150 eV screening cutoff): 38 s on 16 vCPUs (Intel Xeon).", "Our DFT code, DD-RSH-CAM single point (12 atoms, 45 k-points): 11 s on 16 vCPUs (Intel Xeon).", "Our DFT code, r²SCAN single point (12 atoms, 72 k-points): 15 s on 4 vCPUs (Intel Xeon).", "Our DFT code, HSE06 single point (12 atoms, 45 k-points): 11 s on 16 vCPUs (AMD EPYC).", "Our DFT code, r²SCAN single point with band energies (12 atoms, 192 k-points, bands at 4 k-points): 7 s on 4 vCPUs (Intel Xeon).", "Our DFT code, r²SCAN DFPT Γ-point phonons, permittivity and Born charges with their ground state (12 atoms, 72 k-points, further k-points of its own for the field's response): 22 s on 16 vCPUs (AMD EPYC).", "pydefect, finite-size charge corrections, 21 runs: 2 to 3 s each on 4 vCPUs, summing to 43 s.", "Its runs, timed or not, include those on the perfect crystal, and the semilocal search for the defect's structures."]}}